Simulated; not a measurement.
{"formula": "Y2SnS", "space_group": "R-3m", "property": "relaxed structure and formation energy", "method": {"name": "r²SCAN", "program": "dft", "known_error": "On compounds other than oxides and halides in our tests, it missed measured formation enthalpies by 0.06 eV per atom and volumes by 1.6% on average. Its competing phases and elements may have used any of our builds. Put on one zero, their energies agreed within 0.13 meV per atom in nine of ten, but about one magnetic run in fifty ended in another state."}, "notes": ["A learned potential took the relaxation's first steps, and DFT finished it. No distortion of lower symmetry was looked for, except any that an order of spins or orbitals brings, so the crystal may be unstable against one.", "The values with spin–orbit coupling rest on a further run, with no atom moved. All the others leave it out.", "The hull is built from a list of measured and predicted phases of these elements, in the same method. Most of those were relaxed by a learned potential and then loosely by DFT, which in a few left the potential's cell as it was.", "In our tests the cohesive energies of 22 transition metals missed by 0.4 eV per atom on average, and a compound carries its elements' errors in proportion.", "The states at the Fermi level are averaged over about 0.1 eV.", "The formation energy is relative to hcp Y (ferromagnetic in r²SCAN, unlike the real metal; the moments lower that metal by about 40 meV per Y atom), grey Sn and orthorhombic S₈.", "Our list of phases has no other structure of this formula, so none was compared."], "structure": {"cell": {"a": 4.132, "c": 20.797}, "sites": [["Y", "6c", 0, 0, 0.2441], ["Sn", "3a", 0, 0, 0], ["S", "3b", 0, 0, 0.5]], "relaxed_in": "r²SCAN", "before_relaxation": {"source": "a calculated one from the Alexandria database", "space_group": "R-3m", "cell": {"a": 3.883, "c": 22.973}, "sites": [["Y", "6c", 0, 0, 0.2357], ["Sn", "3a", 0, 0, 0], ["S", "3b", 0, 0, 0.5]]}}, "values": {"formation_energy_eV_per_atom": -1.501, "energy_above_hull_meV_per_atom": 89, "cohesive_energy_eV_per_atom": 5.12, "band_gap_eV": 0.0, "states_at_fermi_level_per_eV_per_atom": 0.38, "unenhanced_sommerfeld_coefficient_mJ_per_K2_per_mol_of_atoms": 0.9, "density_g_per_cm3": 5.32, "volume_Å3_per_atom": 25.62, "magnetic_order": "none", "formation_energy_with_spin_orbit_eV_per_atom": -1.505, "band_gap_with_spin_orbit_eV": 0.0, "states_at_fermi_level_with_spin_orbit_per_eV_per_atom": 0.38, "dimensions_of_bonding": 3, "is_polar": false, "nearest_neighbours_Å": {"Y–S": 2.88, "Y–Sn": 3.02}, "neighbours": {"Y": "3 S at 2.88 Å and 3 Sn at 3.02 Å", "Sn": "6 Y at 3.02 Å [octahedron, angles 86 to 94°]", "S": "6 Y at 2.88 Å [SY₆ octahedron]"}, "lowest_mixture_of_other_formulas": [{"formula": "Y5Sn3S", "space_group": "P6_3/mcm", "share_of_atoms": 0.562, "formation_energy_eV_per_atom": -1.273, "structure_is_by_analogy": true}, {"formula": "Y5S6", "space_group": "C2/m", "share_of_atoms": 0.344, "formation_energy_eV_per_atom": -2.368, "structure_is_from": "Alexandria"}, {"formula": "YSn2", "space_group": "Cmcm", "share_of_atoms": 0.094, "formation_energy_eV_per_atom": -0.639, "structure_is_from": "the Materials Project"}], "energy_above_that_mixture_meV_per_atom": 89}, "notes_on_the_results": {"notes": ["Through its 3 S, Y shares edges with 3 Y, and corners with 9 Y (Y–S–Y 92 to 180°). That count leaves out Sn.", "No lower state came from starting with parallel or opposed spins."]}, "run_times": {"relaxation_and_ground_state": ["The learned potential PET-MAD, first guess at the structure, which DFT may not use (4 atoms): 11 s on 4 vCPUs (Intel Xeon).", "r²SCAN single point, 6 runs: from 4 s (4 atoms, 392 k-points, light settings) to 25 s (8 atoms, 196 k-points, spin-polarised, light settings) on 4 vCPUs (Intel Xeon), summing to 56 s.", "r²SCAN single point, 2 runs (8 atoms, 196 k-points, spin-polarised, light settings): 10 s each on 16 vCPUs.", "r²SCAN relaxation (4 atoms, 400 k-points, 7 steps): 12 s on 4 vCPUs (Intel Xeon).", "r²SCAN relaxation (4 atoms, 2,048 k-points, 5 steps): 12 s on 16 vCPUs (Intel Xeon).", "r²SCAN single point with band energies (4 atoms, 500 k-points, bands at 213 k-points): 13 s on 4 vCPUs (Intel Xeon).", "r²SCAN single point with density of states (4 atoms, 1,372 k-points): 12 s on 4 vCPUs (Intel Xeon).", "r²SCAN+SOC single point with density of states (4 atoms, 1,372 k-points): 9 s on 16 vCPUs (AMD EPYC).", "Together these used 18 vCPU-minutes."]}}